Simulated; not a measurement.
{"formula": "Cu7Ag", "space_group": "P4/mmm", "property": "surface energy and work function", "of": {"face": "(1 0 1)", "terminations": ["Cu, with Cu at 0.37 Å, Cu at 0.62 Å, Cu at 0.99 Å and Ag at 1.30 Å beneath it as cut", "Cu, with Cu at 0.25 Å, Cu at 0.62 Å and Ag at 0.93 Å beneath it as cut"]}, "method": {"name": "r²SCAN on a slab", "program": "dft", "known_error": "In our r²SCAN tests, work functions were 0.2 eV too low on average and up to 0.7 (37 faces of 16 crystals), and five elements' mean surface energies within 21% of measurement; compounds' are untested."}, "notes": ["The surface stress is rough: in our test on one face of a metal, it went from 0.8 to 1.9 N/m with the mesh and the thickness.", "The cut breaks 50.4 Cu–Cu (2.50 to 2.64 Å), 10.6 Cu–Ag (2.74 Å) and 2.7 Ag–Ag (2.64 Å) bonds per nm², for the two new faces together.", "The slab's two sides differ, so its energy and stress are their means, and any pair of numbers is in the order of the terminations.", "The slab is bare and stoichiometric. A learned potential (PET-OMat) chose its cut and starting positions, from which r²SCAN relaxed it, with its middle held. A reconstruction may have been missed, and no other thickness was tried."], "structure": {"cell": {"a": 2.639, "c": 14.022}, "sites": [["Cu", "1a", 0, 0, 0], ["Cu", "2g", 0, 0, 0.238], ["Cu", "2h", 0.5, 0.5, 0.119], ["Cu", "2h", 0.5, 0.5, 0.3568], ["Ag", "1b", 0, 0, 0.5]], "relaxed_in": "r²SCAN", "starting_structure": "a calculated one from the Open Quantum Materials Database", "slab": {"atoms": 32, "thickness_A": 10.4, "surface_cell": {"a": 2.64, "b": 14.27, "gamma": 90.0}}}, "values": {"mean_surface_energy_J_per_m2": 1.63, "work_function_eV": [4.44, 4.44], "mean_tensile_surface_stress_averaged_over_directions_N_per_m": 1.3, "outer_atoms_move_out_from_slab_middle_A": [{"Cu": -0.19}, {"Cu": -0.2}]}, "ground_state": {"method": "r²SCAN", "program": "dft", "energy_above_hull_meV_per_atom": 50, "magnetic_order": "none"}, "notes_on_the_results": {"notes": ["Another cut of this face gives 1.62 J/m²."]}, "run_times": {"this_property": ["The learned potential PET-OMat, first guess at the structure, which DFT may not use (8 atoms): 9 s on 4 vCPUs (AMD EPYC).", "The learned potential PET-OMat, screening and relaxations of candidate slabs, 3 runs (at most 112 atoms): from 41 s (1 face) to 2.7 min (15 faces) on 16 vCPUs, summing to 4.4 min.", "r²SCAN relaxation in a fixed cell (8 atoms, 196 k-points, cell with vacuum, 4 steps): 23 s on 4 vCPUs (AMD EPYC).", "r²SCAN relaxation in a fixed cell, 4 runs (cell with vacuum, 4 steps): from 37 s (32 atoms, 42 k-points) to 2.0 min (64 atoms, 28 k-points) on 16 vCPUs (AMD EPYC), summing to 4.3 min.", "r²SCAN single point, 4 runs (8 atoms): from 22 s (441 k-points, cell with vacuum) to 76 s (2,100 k-points) on 4 vCPUs (AMD EPYC), summing to 2.8 min.", "r²SCAN single point, 5 runs: from 49 s (32 atoms, 84 k-points, cell with vacuum) to 2.0 min (64 atoms, 42 k-points, cell with vacuum) on 16 vCPUs, summing to 6.0 min.", "Together these used 4.1 vCPU-hours.", "These runs were for 5 cuts of its faces together."]}}